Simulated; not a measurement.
{"formula": "Cs2PdI2Br2", "space_group": "Pmm2", "property": "effective masses", "method": {"name": "r²SCAN+rVV10 without spin–orbit coupling or phonons, as the bare bands' conductivity masses, averaged over each edge's carriers at 300 K", "program": "The DFT code and BoltzTraP2 26.3.1", "known_error": "In our tests against HSE06 with spin–orbit coupling, r²SCAN's mean masses were 8% off for the electrons of 12 semiconductors and 13% off for the holes of nine, which were mostly too light."}, "notes": ["A carrier's mass is the harmonic mean over directions.", "The distance to the next band is the least at one k-point, among the states within 0.1 eV of the edge.", "Spin–orbit coupling on its heavy atoms can change the masses markedly.", "Coordinates of k are in the reciprocal axes of the conventional cell.", "The remaining notes are on the crystal's structure and ground state.", "In our tests on compounds of Rh, Ir, Pd, Pt or Au with oxygen or a halogen, the gap in r²SCAN+rVV10 was typically 30 to 50% narrower than HSE06's, which may itself be too wide.", "With spin–orbit coupling a gap in r²SCAN+rVV10 is usually too narrow, so it needn't be nearer the real one than the gap without."], "caution": "Some of these results are doubtful; see the notes after them.", "structure": {"cell": {"a": 4.92, "b": 7.968, "c": 7.965}, "sites": [["Cs", "1a", 0, 0, 0], ["Cs", "1b", 0, 0.5, 0.4408], ["Pd", "1c", 0.5, 0, 0.4731], ["I", "2h", 0.5, 0.2324, 0.7043], ["Br", "2h", 0.5, 0.2209, 0.251]], "relaxed_in": "r²SCAN+rVV10", "starting_structure": "a calculated one from the Open Quantum Materials Database"}, "values": {"electron_mass_mₑ": 0.87, "electron_masses_by_direction_mₑ": {"along b": 0.57, "along c": 0.63, "along a": 13}, "electron_density_of_states_mass_mₑ": 1.5, "effective_density_of_conduction_states_at_300_K_per_cm3": 4.6e+19, "conduction_bottom_at": "zone-boundary point k = (0, 0.5, 0.5)", "distance_to_the_next_conduction_band_eV": 3.54, "hole_mass_mₑ": 2.2, "hole_masses_by_direction_mₑ": {"along b": 1.4, "along c": 2.3, "along a": 4.3}, "hole_density_of_states_mass_mₑ": 3.7, "effective_density_of_valence_states_at_300_K_per_cm3": 1.8e+20, "valence_top_at": "zone-boundary point k = (0.5, 0, 0)", "distance_to_the_next_valence_band_eV": 0.0}, "ground_state": {"method": "r²SCAN+rVV10", "program": "dft", "energy_above_hull_meV_per_atom": 54, "magnetic_order": "none"}, "notes_on_the_results": {"notes": ["With spin–orbit coupling the valence top is at Γ, so the holes' masses may differ from these."]}, "run_times": {"this_property": ["r²SCAN+rVV10 single point with band energies (7 atoms, 45 k-points, bands at 39 k-points): 29 s on 4 vCPUs (Intel Xeon).", "r²SCAN+rVV10 single point with band energies, 4 runs (7 atoms, 45 k-points): from 16 s to 36 s (both of those: bands at 320 k-points) on 16 vCPUs, summing to 90 s.", "BoltzTraP2, band interpolation and Boltzmann transport (7 atoms, 5 bands, 485 irreducible k-points): 5 s on 4 vCPUs (AMD EPYC).", "Together these used 26 vCPU-minutes."]}}